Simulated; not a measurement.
{"formula": "ThIr2", "space_group": "Fd-3m", "property": "optical response and colour of a metal", "method": {"name": "r²SCAN", "program": "dft", "known_error": "In our tests on 21 metals, its reflectance near 633 nm missed the measured one by 4 percentage points in the median, but by 19 to 28 in copper, TiN and AuAl₂, and in an earlier test by 38 in VN."}, "notes": ["The spectrum is that of independent particles, without local fields or spin–orbit coupling. The free electrons' damping isn't calculated, but taken as 0.1 eV. The transitions between bands are smeared by 0.1 eV, and their lifetimes, which would smooth peaks and dips, are left out.", "A reflectance is a flat surface's at normal incidence, and the colour is that of its mirror reflection in daylight. They and ε are means over polarisations. The film is free-standing and has that mean ε, and the sunlight is AM1.5G. The sphere is far smaller than the wavelength, and a value for a range is a mean over photon energy. The dip is the lowest clear local minimum from 390 to 750 nm, and its place is only rough.", "The lowest plasmon is taken as the first energy at which ε₁ rises through zero with an ε₂ under 2, or under 5 if that zero is sharp. The strongest peak of energy loss can lie far higher. Over 8 eV ε₁ often grazes zero, so the plasmon can be many eV wide, and another zero could have counted. Its energy hasn't been tested against measurement."], "structure": {"origin_choice": 2, "cell": {"a": 7.676}, "sites": [["Th", "8a", 0.125, 0.125, 0.125], ["Ir", "16d", 0.5, 0.5, 0.5]], "relaxed_in": "r²SCAN", "starting_structure": "a measured one from the Crystallography Open Database"}, "values": {"unscreened_plasma_energy_of_free_electrons_eV": 4.12, "lowest_plasmon_eV": 14.41, "interband_onset_eV": null, "reflectance_percent": {"450 nm": 51, "550 nm": 63, "633 nm": 58, "650 nm": 57}, "permittivity_at_633_nm": {"ε1": 11, "ε2": 34}, "dip_in_reflectance": {"wavelength_nm": 660, "reflectance_percent": 56}, "interband_ε2": {"0.5 eV": 30, "0.75 eV": 49, "1 eV": 43, "1.25 eV": 26, "1.5 eV": 50, "2 eV": 37, "3 eV": 21, "5 eV": 12}, "colour_CIELAB": {"L*": 83, "a*": -4, "b*": 8, "C*": 10}, "sunlight_absorbed_by_an_opaque_piece_percent": 40, "daylight_through_a_10_nm_film_percent": 13, "absorption_of_a_small_sphere_in_water_um2_per_um3": {"400 to 700 nm": 11, "700 to 1350 nm": 3.4}, "mean_interband_ε2_from_800_to_2500_nm": 40}, "ground_state": {"method": "r²SCAN", "program": "dft", "energy_above_hull_meV_per_atom": 7, "magnetic_order": "none"}, "notes_on_the_results": {"notes": ["The mean ε₁ first rises through zero at 0.59 eV, but with an ε₂ of 46 that is too damped to count as a plasmon. The lowest zero that is sharp, or has little loss, is the plasmon at 14.41 eV.", "Up to 8 eV, the mean ε₂ of the transitions between bands has local peaks of 48 at 0.8 eV, 50 at 1.5 eV and 22 at 3.9 eV. It is already over 1 at 0.3 eV, the lowest energy that is looked at, so no onset is given. A clear window, in which it stays under 1 just above the plasmon, is looked for only where the plasmon lies under 5 eV.", "Between 0.5 and 5 eV, a small sphere of it in water absorbs with its most prominent peak at 1.84 eV, where its cross-section for each volume is 6.2 μm² per μm³ and ε is 5.7 + 29i. By 5 eV that cross-section has risen further, to 43. The sphere's plasmon needs ε₁ near −3.5 and a small ε₂."]}, "run_times": {"this_property": ["r²SCAN single point with independent-particle optics (6 atoms, 8×8×8 k-mesh, 78 empty bands): 2.1 min on 4 vCPUs (AMD EPYC)."]}}